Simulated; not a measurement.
{"formula": "ScNi8P2", "space_group": "C2/m", "property": "relaxed structure and formation energy", "method": {"name": "r²SCAN", "program": "dft", "known_error": "On alloys and other crystals with few anions or none in our tests, it missed measured formation enthalpies by 0.05 eV per atom and volumes by 1.5% on average. Its competing phases and elements may have used any of our builds. Put on one zero, their energies agreed within 0.13 meV per atom in nine of ten, but about one magnetic run in fifty ended in another state."}, "notes": ["A learned potential took the relaxation's first steps, and DFT finished it. No distortion of lower symmetry was looked for, except any that an order of spins or orbitals brings, so the crystal may be unstable against one.", "The hull is built from a list of measured and predicted phases of these elements, in the same method. Most of those were relaxed by a learned potential and then loosely by DFT, which in a few left the potential's cell as it was.", "In our tests the cohesive energies of 22 transition metals missed by 0.4 eV per atom on average, and a compound carries its elements' errors in proportion.", "The states at the Fermi level are averaged over about 0.1 eV.", "A label such as Ni1 counts that element's sites, in the structure's order.", "The formation energy is relative to hcp Sc (ferromagnetic in r²SCAN, unlike the real metal; the moments lower that metal by about 40 meV per Sc atom), ferromagnetic fcc Ni and black P (measured enthalpies usually start from red P or else from white P, which lies higher).", "Our list of phases has no other structure of this formula, so none was compared."], "values": {"formation_energy_eV_per_atom": -0.508, "energy_above_hull_meV_per_atom": 40, "cohesive_energy_eV_per_atom": 4.87, "band_gap_eV": 0.0, "states_at_fermi_level_per_eV_per_atom": 0.65, "unenhanced_sommerfeld_coefficient_mJ_per_K2_per_mol_of_atoms": 1.54, "density_g_per_cm3": 7.51, "volume_Å3_per_atom": 11.59, "magnetic_order": "none", "dimensions_of_bonding": 3, "is_polar": false, "nearest_neighbours_Å": {"Ni–P": 2.13, "Sc–P": 2.81}, "neighbours": {"Sc": "4 P at 2.81 Å, 14 Ni at 2.90 to 3.23 Å and 2 Sc at 3.60 Å", "Ni1": "2 P at 2.21 Å, 9 Ni at 2.42 to 2.69 Å and 1 Sc at 2.99 Å", "Ni2": "3 P (1 at 2.13 and 2 at 2.36 Å), 6 Ni at 2.42 to 2.58 Å and 3 Sc (2 at 2.90 and 1 at 3.23 Å)", "Ni3": "1 P at 2.15 Å, 9 Ni at 2.40 to 2.70 Å and 2 Sc at 2.97 Å", "Ni4": "1 P at 2.14 Å, 10 Ni at 2.40 to 2.72 Å and 1 Sc at 3.03 Å", "P": "7 Ni at 2.13 to 2.36 Å and 2 Sc at 2.81 Å"}, "lowest_mixture_of_other_formulas": [{"formula": "ScNi4P2", "space_group": "P4_2/mnm", "share_of_atoms": 0.636, "formation_energy_eV_per_atom": -0.86, "structure_is_by_analogy": true}, {"formula": "Ni", "share_of_atoms": 0.364}], "energy_above_that_mixture_meV_per_atom": 40}, "structure": {"cell": {"a": 10.538, "b": 3.6, "c": 8.361, "beta": 126.48}, "sites": [["Sc", "2a", 0, 0, 0], ["Ni", "4i", 0.037, 0, 0.3831], ["Ni", "4i", 0.2432, 0, 0.885], ["Ni", "4i", 0.3178, 0, 0.6494], ["Ni", "4i", 0.3399, 0, 0.3668], ["P", "4i", 0.4302, 0, 0.1952]], "relaxed_in": "r²SCAN", "before_relaxation": {"source": "a calculated one, made by putting other elements into a structure from the Materials Project or the Crystallography Open Database and relaxing it with the learned potential PET-OMat", "space_group": "C2/m", "cell": {"a": 10.621, "b": 3.629, "c": 8.36, "beta": 126.06}, "sites": [["Sc", "2a", 0, 0, 0], ["Ni", "4i", 0.0374, 0, 0.3812], ["Ni", "4i", 0.2429, 0, 0.8855], ["Ni", "4i", 0.3174, 0, 0.6517], ["Ni", "4i", 0.3421, 0, 0.3679], ["P", "4i", 0.4315, 0, 0.1939]]}}, "notes_on_the_results": {"notes": ["Through its 4 P, Sc shares edges with 2 Sc and 4 Ni, and corners with 20 Ni. Through its 2 P, Ni1 shares edges with 1 Sc and 1 Ni, and corners with 2 Sc and 10 Ni (Ni–P–Ni 69 to 144°). Through its 3 P, Ni2 shares edges with 1 Sc and 3 Ni, and corners with 4 Sc and 12 Ni (Ni–P–Ni 67 to 144°). Through their 1 P, Ni3 and Ni4 each share corners with 2 Sc and 6 Ni (Ni–P–Ni 67 to 131°).", "No lower state came from starting with parallel or opposed spins."]}, "run_times": {"relaxation_and_ground_state": ["The learned potential PET-OMat, first guess at the structure, which DFT may not use (11 atoms): 7 s on 4 vCPUs (AMD EPYC).", "r²SCAN single point, 2 runs (11 atoms): 13 s (288 k-points, light settings) and 23 s (81 k-points, spin-polarised) on 4 vCPUs (AMD EPYC).", "r²SCAN single point, 9 runs: from 10 s (11 atoms, 288 k-points, spin-polarised, light settings) to 27 s (22 atoms, 144 k-points, spin-polarised, light settings) on 16 vCPUs, summing to 2.2 min.", "r²SCAN relaxation (11 atoms, 300 k-points, 6 steps): 15 s on 16 vCPUs (AMD EPYC).", "r²SCAN single point with band energies (11 atoms, 384 k-points, bands at 432 k-points): 21 s on 16 vCPUs (AMD EPYC).", "Together these used 48 vCPU-minutes."]}}